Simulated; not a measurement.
{"property": "capture of carriers at a defect's level", "host": "α-Al₂O₃", "formula": "Al2O3", "space_group": "R-3c", "defect": "Se on a site of O", "symbol": "Se_O", "level": "(+3/+2)", "method": "Every value is calculated by DFT, and not measured, in our plane-wave PAW DFT code. Each is under its method's name: the screened hybrid HSE06; DD-r²SCAN, which is r²SCAN with a share of 1/ε∞ = 0.322 of unscreened exact exchange; the middle-range hybrid HISS; or plain r²SCAN, whose gap is too narrow. The cell has 190 sites, on r²SCAN's lattice, with one mean-value k-point and smooth cutoffs centred on 510 eV (HSE06 and HISS) and 540 eV (DD-r²SCAN and r²SCAN). Each charge's start came from a search of many sites, shapes and spins in r²SCAN and HSE06. HSE06 relaxed those starts. To find two states that a downhill path joins, one charge's structure is then given the other charge and relaxed. Each method relaxed both states at those spins, and followed each along the line through the minima, with closed shells kept unpolarised. Lower electronic states were searched for at both minima's structures, and not at the other points. The points take a looser SCF tolerance than the default, which moved a test's energy by under 0.2 meV. Where the carrier leaves its orbital on the defect, the difference of the two curves is extended as a straight line. Levels have Kumagai and Oba's correction (Phys. Rev. B 89, 195205), and count from that method's own band edges. The ions beyond the cell are added, as a second vibration that a point charge displaces, to the relaxation energies, Huang–Rhys factors, light, barriers and cross-sections. Cross-sections follow Alkauskas, Yan and Van de Walle (Phys. Rev. B 90, 075202), on each method's anharmonic curves. All take HSE06's electron–phonon coupling with the bands within 26 meV of the edge, uncorrected for the cell's charge, and a point charge's Sommerfeld factor at HSE06's harmonic mean mass. That analysis is by our own code. There is no spin–orbit coupling, dispersion term, vibrational entropy or narrowing of the gap by vibrations.", "lab_check": {"result": "This kind missed most of the marks that were set before it was compared with measurements. Only its levels passed. The figures are HSE06's, mostly for Si, Ge and GaN, and no gate oxide or silicon nitride was checked.", "levels": "Passed in HSE06 and DD-r²SCAN, and missed in the other two. 55 of 57 were found, and missed by 0.13 eV on average (10% of the gap), and by up to 0.67. DD-r²SCAN's missed by 0.13, HISS's by 0.18 and r²SCAN's by 0.28. Differences within a host missed by 0.14 eV, which is 90% of their mean size, though those over 0.2 eV had the right sign in 93% of pairs. The only three in oxides (Ga₂O₃ and ZnO) were all about 0.4 eV too shallow (34 to 71% of their depth). HSE06's gaps of GaN and AlN are 8% too narrow, and the other hybrids' 5 to 16% too wide. Oxides' gaps may be further off.", "relaxation_energies": "Missed. 20 were too large by 0.17 eV on average (53% of the measured mean), as an offset and not a factor, and the other hybrids' were larger still. In GaN about 0.07 eV of that comes from how the measured ones are defined. Changes within a host were good to 28%, and those over 0.1 eV had the right sign in 96% of pairs. Ten phonon energies were 37% too low, largely as they leave out the ions beyond the cell.", "light": "Missed. All 16 energies were too low, by 0.45 eV on average (17%; DD-r²SCAN's missed by 12% and HISS's by 11%) and by up to 1.3 in ZnO, though changes over 0.2 eV within a host all had the right sign. Ten widths in GaN were within 11% on average, but their order was unreliable.", "cross_sections": "Missed badly. 30 of 44 got a value. The 16 that release under three times their relaxation energy were off by a median factor of 10, and by up to 10⁵. The other 14 were off by a median factor of about 6,000, and by up to 10¹⁰ or more, nearly all too low, as were all 7 at attractive centres.", "barriers": "Missed. The cross-sections' own had a value for only 11, which missed by 0.02 eV on average, or as much as their size. Of the 16 classical barriers on the curves, 8 were under 0.1 eV, and the rest were 0.12 to 2.3 eV. So a high barrier or a small cross-section here doesn't show that the real capture is slow."}, "known_error": "A random sample, of 69 levels of 25 defects, was repeated in HSE06 in a cell about twice as large, at one k-point. In gaps over 2 eV the levels moved by 0.3% of the gap on average, the relaxation energies by 1.5% of their mean and the barriers by 5% of theirs. In narrower gaps those were 1.3%, 7% and 27%, the last mostly in a few cases. Cross-sections typically moved under twofold, but at worst by over 10⁵ (in Ge). By the later, fuller set of those repeats, about one in nine distances between the minima, and one in seven Huang–Rhys factors, moved by 10% or more. Searching 26 crossings in all coordinates changed their barriers by about 20% of their mean, and lowered 5 by over 0.1 eV. In a small cell, VASP's HSE06 repeated 172 sums of the two relaxation energies to 0.3% of their mean in the wider gaps, and to 0.5% in the narrower. In one more it ended in another electronic state, and was 55% higher. A barrier that rests on an extended curve is rough. Searching 47 defects again, with three times the random moves, found a state that was over 0.1 eV lower at 5 of their 154 stable charges (3%), all in oxides.", "definitions": "Q is the mass-weighted distance along the straight line from the higher charge's minimum (x = 0) to the lower's (x = 1). A charge's relaxation energy is its energy at the other's structure above its own minimum. Its phonon energy is from the cell's curvature along Q about that minimum, and its Huang–Rhys factor counts the phonons in its relaxation. A barrier on the curves is the least classical energy at which the two states meet, with the carrier at its band's edge. Tunnelling or a crossing off the line can make a real activation energy far lower, and a repulsive centre's field adds to it. Marcus's is (released − λ)²/4λ, for the mean relaxation energy λ, where the two are within twofold. A capture is inverted if it releases more than the final charge's relaxation energy. Light's energies are vertical ones, between the level and that band's edge. They're given where they lie in the gap and both charges keep the carrier on the defect, and don't show that it glows. A width is at half height, for a Gaussian. It takes one vibration along the line for all those in the cell, and so is narrower than they would give wherever soft and stiff ones both take part. A cross-section is for direct capture by many phonons alone, into one final structure, and is the coefficient over √(3kT/m), with the density-of-states mass. It leaves out capture through excited or hydrogen-like states, other vibrations, Auger capture and light, so a real one can be far larger. The carrier is taken to be in its band, though many oxides trap holes by themselves. A host's atom between the sites, with an empty site beside it, has sometimes just swung aside by about 1 Å, with its bonds whole. A small v is a vacancy.", "notes_with_values_in_HSE06_unless_they_name_another_method": ["Some of these results are doubtful; see the notes after them."], "band_gap_eV": {"HSE06": 8.11, "DD-r²SCAN": 10.15, "HISS": 9.45, "r²SCAN": 7.15}, "level_above_valence_band_eV": {"HSE06": 2.55, "DD-r²SCAN": 3.58, "HISS": 3.11, "r²SCAN": 1.71}, "distance_between_the_minima_u½Å": {"HSE06": 8.67, "DD-r²SCAN": 8.71, "HISS": 8.65, "r²SCAN": 8.56}, "longest_move_of_an_atom_Å": {"HSE06": 0.98, "DD-r²SCAN": 0.97, "HISS": 0.96, "r²SCAN": 0.96}, "part_of_each_relaxation_energy_from_ions_beyond_the_cell_eV": 0.39, "states": [{"charge": 3, "net_spin_μB": 1, "structure_in_HSE06": "One Al lies between the sites, with 6 O at 1.79 to 2.30 Å and 1 Se at 2.48 Å. One Al lies between the sites, with 6 O at 1.79 to 2.10 Å. One Se lies 0.95 Å from a 4-fold site of O, with 2 O at 1.78 to 2.04 Å and 3 Al at 2.48 to 2.72 Å. A 6-fold site of Al is empty, 1.29 Å from the Al, 4.12 Å from the Al and 1.26 Å from the Se. A 6-fold site of Al is empty, 3.94 Å from the Al, 1.47 Å from the Al and 1.60 Å from the Se. The two empty sites are 2.65 Å apart.", "relaxation_energy_eV": {"HSE06": 1.98, "DD-r²SCAN": 2.19, "HISS": 2.19, "r²SCAN": 1.72}, "phonon_energy_meV": {"HSE06": 25, "DD-r²SCAN": 25, "HISS": 26, "r²SCAN": 24}, "Huang_Rhys_factor": {"HSE06": 67.0, "DD-r²SCAN": 75.0, "HISS": 74.0, "r²SCAN": 58.0}}, {"charge": 2, "net_spin_μB": 0, "structure_in_HSE06": "One Al lies between the sites, with 6 O at 1.79 to 2.08 Å. One Se lies 0.47 Å from a 4-fold site of O, with 1 O at 1.89 Å and 4 Al at 2.24 to 2.86 Å. A 6-fold site of Al is empty, 1.54 Å from the Al and 1.62 Å from the Se. Those two atoms are 2.92 Å apart.", "relaxation_energy_eV": {"HSE06": 2.27, "DD-r²SCAN": 2.41, "HISS": 2.43, "r²SCAN": 2.27}, "phonon_energy_meV": {"HSE06": 26, "DD-r²SCAN": 27, "HISS": 26, "r²SCAN": 26}, "Huang_Rhys_factor": {"HSE06": 75.0, "DD-r²SCAN": 80.0, "HISS": 81.0, "r²SCAN": 75.0}}], "electron_capture": {"reaction": "Se_O(+3) + e⁻ → Se_O(+2)", "centre": "attractive", "energy_released_eV": {"HSE06": 5.56, "DD-r²SCAN": 6.56, "HISS": 6.34, "r²SCAN": 5.44}, "barrier_on_the_curves_eV": {"HSE06": "over 2.5", "DD-r²SCAN": "over 2.5", "HISS": "over 2.5", "r²SCAN": "over 2.5"}, "Marcus's_barrier_eV": {"HSE06": 1.39, "DD-r²SCAN": 1.97, "HISS": 1.75, "r²SCAN": 1.48}, "emitted_light_eV": {"HSE06": 3.3, "DD-r²SCAN": 4.15, "HISS": 3.9, "r²SCAN": 3.17}, "its_width_at_0_K_eV": {"HSE06": 0.58, "DD-r²SCAN": 0.59, "HISS": 0.6, "r²SCAN": 0.58}, "absorbed_light_that_frees_the_carrier_eV": {"HSE06": 7.54, "DD-r²SCAN": 8.76, "HISS": 8.53}, "doubts_on_the_cross_section": "An attractive centre often captures much faster through its hydrogen-like states.", "direct_multiphonon_cross_section_at_300_K_cm²": {"HSE06": "under 1e-24", "DD-r²SCAN": "under 1e-24", "HISS": "under 1e-24", "r²SCAN": "under 1e-24"}, "in_HSE06": {"coupling_eV_per_u½Å": 0.031, "coupling_taken_at": "Se_O(+2)", "Sommerfeld_factor_at_300_K": 30.0}}, "hole_capture": {"reaction": "Se_O(+2) + h⁺ → Se_O(+3)", "centre": "repulsive", "energy_released_eV": {"HSE06": 2.55, "DD-r²SCAN": 3.58, "HISS": 3.11, "r²SCAN": 1.71}, "barrier_on_the_curves_eV": {"DD-r²SCAN": "not found, as the level stops moving", "r²SCAN": 0.0}, "Marcus's_barrier_eV": {"HSE06": 0.02, "DD-r²SCAN": 0.18, "HISS": 0.07, "r²SCAN": 0.01}, "emitted_light_eV": {"HSE06": 0.58, "DD-r²SCAN": 1.39, "HISS": 0.92}, "its_width_at_0_K_eV": {"DD-r²SCAN": 0.51, "HISS": 0.51}, "absorbed_light_that_frees_the_carrier_eV": {"HSE06": 4.82, "DD-r²SCAN": 6.0, "HISS": 5.54, "r²SCAN": 3.98}, "doubts_on_the_cross_section": "With the coupling at Se_O(+2) instead, HSE06 gives under 1e-24 cm². A point charge overstates the repulsion of so heavy or weakly screened a carrier.", "direct_multiphonon_cross_section_at_300_K_cm²": {"HSE06": 1.9e-20, "HISS": 7.1e-22, "r²SCAN": 3.3e-19}, "its_range_among_the_hybrids_in_decades": 1.4, "in_HSE06": {"coupling_eV_per_u½Å": 0.015, "coupling_taken_at": "Se_O(+3)", "Sommerfeld_factor_at_300_K": 5.9e-06, "coefficient_at_300_K_cm³_per_s": 1.5e-13, "cross_section_cm²": {"150 K": 4.5e-22, "450 K": 1.2e-19}, "its_activation_energy_near_300_K_eV": 0.12}}, "agreement_between_methods": {"the_level_lies": {"in the gap's lower half": "HSE06, DD-r²SCAN, HISS and r²SCAN"}, "the_lower_barrier_on_the_curves_is": {"the hole's": "HSE06, HISS and r²SCAN"}, "the_electron's_capture_is": {"inverted": "HSE06, DD-r²SCAN, HISS and r²SCAN"}, "the_hole's_capture_is": {"inverted": "HSE06, DD-r²SCAN and HISS", "not inverted": "r²SCAN"}, "range_of_λ_among_the_hybrids_as_percent_of_its_mean": 8}, "atoms_in_HSE06": {"orbital_that_takes_the_carrier": "By Löwdin's projections at x = 0.44 and one k-point, which can make like atoms differ, it has 38% on Se1 (mostly p), 33% on O8 (mostly p) and 8% on Al3 (mostly p), and 1% on the half of the atoms that is furthest from the defect.", "bonds_and_near_distances_that_change_most_Å_from_+3_to_+2": ["O8–Al2 3.118 → 1.985", "O12–Al2 2.170 → 3.221", "O13–Al2 2.291 → 3.210", "Al2–O1 3.089 → 2.177", "O14–Al2 2.296 → 3.082", "O8–Se1 2.043 → 2.559"], "columns": "atom | place at x = 0, in Å from the defect's middle | move to x = 1, in Å | moments at x = 0 and 1, in μB | Bader charges likewise", "nearest_atoms": ["Al1 | -0.12 -0.02 2.80 | -0.01 -0.01 0.06 | 0.00 0.00 | 2.58 2.58", "Se1 | 0.41 0.05 -0.18 | 0.58 0.20 0.35 | 0.39 0.00 | 0.22 -0.40", "Al2 | -0.06 0.00 -2.62 | -0.18 -0.13 0.95 | 0.01 0.00 | 2.56 2.56", "O1 | -0.82 1.32 0.07 | 0.22 -0.08 -0.09 | 0.01 0.00 | -1.37 -1.36", "O2 | -1.80 -0.11 2.22 | 0.02 0.01 -0.04 | 0.00 0.00 | -1.72 -1.72", "O3 | -1.80 0.09 -2.23 | -0.07 0.02 -0.04 | 0.00 0.00 | -1.72 -1.73", "O4 | 0.66 -1.60 -2.27 | -0.05 0.04 -0.01 | 0.01 0.00 | -1.73 -1.73", "O5 | 0.85 1.53 -2.33 | -0.08 -0.16 0.01 | 0.03 0.00 | -1.73 -1.71", "O6 | 0.66 1.50 2.23 | -0.02 0.03 0.07 | 0.00 0.00 | -1.72 -1.71", "O7 | 0.83 -1.47 2.27 | -0.01 -0.03 0.04 | 0.01 0.00 | -1.73 -1.73", "O8 | -0.96 -1.46 -0.01 | -0.01 0.12 -0.26 | 0.28 0.00 | -1.41 -1.67", "O9 | -0.82 -1.37 4.23 | -0.02 0.01 -0.01 | 0.00 0.00 | -1.73 -1.73", "O10 | 1.41 0.06 4.24 | -0.01 -0.01 0.02 | 0.00 0.00 | -1.73 -1.74", "O11 | -0.94 1.27 4.23 | -0.02 0.00 0.01 | 0.00 0.00 | -1.73 -1.73", "O12 | 1.41 -0.09 -4.21 | 0.11 -0.05 -0.15 | 0.00 0.00 | -1.73 -1.73", "O13 | -0.83 1.39 -4.26 | -0.05 0.08 -0.11 | 0.00 0.00 | -1.73 -1.72", "O14 | -0.98 -1.32 -4.25 | -0.09 -0.07 -0.10 | 0.00 0.00 | -1.73 -1.72", "Al3 | 2.33 1.53 -0.95 | 0.03 0.07 -0.04 | 0.11 0.00 | 2.54 2.55"]}, "curves_in_HSE06": {"columns": "x | Q in u½Å | the cell's energy in eV above its own minimum, of Se_O(+3) | of Se_O(+2). Brackets mark a point that the curve leaves out, as one charge's electrons are changing their state there or before it, and a dash one that wasn't obtained.", "points": ["-0.53 | -4.56 | 2.653 | 6.415", "-0.41 | -3.57 | 1.444 | 4.865", "-0.29 | -2.53 | 0.639 | 3.649", "-0.17 | -1.51 | 0.203 | 2.773", "0.00 | 0.00 | 0.000 | 1.871", "0.11 | 0.96 | 0.060 | 1.480", "0.22 | 1.93 | 0.212 | 1.185", "0.33 | 2.89 | 0.414 | 0.952", "0.44 | 3.85 | 0.632 | 0.752", "0.56 | 4.82 | 0.844 | 0.562", "0.67 | 5.78 | 1.037 | 0.376", "0.78 | 6.75 | 1.216 | 0.200", "0.89 | 7.71 | 1.391 | 0.060", "1.00 | 8.67 | 1.582 | 0.000", "1.18 | 10.22 | 2.045 | 0.243", "1.27 | 11.01 | (2.487) | 0.641", "1.37 | 11.92 | (3.313) | 1.450", "1.47 | 12.76 | – | 2.656"]}, "host_crystal": {"primitive_cell_Å": ["-4.7596 0.0000 0.0000", "2.3798 -4.1219 0.0000", "-2.3798 1.3740 4.3321"], "supercell_matrix": [[-2, -3, -1], [0, 2, -1], [3, 0, -1]], "nearest_image_Å": 12.7, "means_over_directions_in_r²SCAN": {"optical_permittivity": 3.1, "static_permittivity": 10.1, "mean_longitudinal_optical_phonon_meV": 108}, "masses_of_one_band_and_valley_in_HSE06": {"electron": {"density_of_states": 0.38, "harmonic_mean": 0.38}, "hole": {"density_of_states": 2.1, "harmonic_mean": 0.9}}}, "notes_on_the_results": {"notes_with_values_in_HSE06_unless_they_name_another_method": ["This Se_O(+3) lies 0.03 eV above the lowest that was found at that charge. The level between the two charges' lowest states is at 1.60 eV from the valence band's edge.", "Se_O(+3) is never the lowest charge (a negative U), by at least 0.86 eV: +4 and 0 are equal at 2.39 eV from the valence band's edge.", "This Se_O(+2) lies 0.99 eV above the lowest that was found at that charge, and so is metastable. The level between the two charges' lowest states is at 1.60 eV from the valence band's edge.", "Se_O(+2) is never the lowest charge (a negative U), by at least 0.07 eV: +4 and 0 are equal at 2.39 eV from the valence band's edge.", "In HSE06, DD-r²SCAN, HISS and r²SCAN an atom moves by over 0.6 Å, so one straight vibration describes the change only roughly.", "In DD-r²SCAN the level stops moving along the line before it reaches the valence band. An excited state, which an extended curve may follow, or other motions could still take it there, so this doesn't show that holes are captured slowly."]}, "run_times": ["HSE06 relaxation and search for lower electronic states in our DFT code, 4 runs (190 atoms): 19 to 25 s each on one H100.", "HSE06 in our DFT code: both charges' relaxations, the points of both curves, and the searches for lower electronic states (190 atoms): 202 s on one H100.", "HSE06 relaxation of the perfect supercell, and band edges in the primitive cell, in our DFT code (190 atoms): 22 s on one H200.", "HSE06 electron–phonon couplings with the band edges in our DFT code (190 atoms): 111 s on one H100.", "DD-r²SCAN in our DFT code: both charges' relaxations, the points of both curves, and the searches for lower electronic states (190 atoms): 264 s on one H100.", "DD-r²SCAN relaxation of the perfect supercell, and band edges in the primitive cell, in our DFT code (190 atoms): 14 s on one H200.", "HISS in our DFT code: both charges' relaxations, the points of both curves, and the searches for lower electronic states (190 atoms): 254 s on one H100.", "HISS relaxation of the perfect supercell, and band edges in the primitive cell, in our DFT code (190 atoms): 28 s on one H200.", "r²SCAN in our DFT code: both charges' relaxations, the points of both curves, and the searches for lower electronic states (190 atoms): 1,180 s on 32 vCPUs (AMD EPYC 9755).", "r²SCAN relaxation of the perfect supercell, and band edges in the primitive cell, in our DFT code (190 atoms): 12 s on 32 vCPUs (AMD EPYC)."]}